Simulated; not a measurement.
{"material": "A stack of α-In₂Se₃-type Ga₂Se₃ (fourfold side up), α-In₂Se₃-type Ga₂Se₃ (fourfold side down) and α-In₂Se₃-type Ga₂Se₃ (fourfold side down), from the bottom, stacked as AcBbA BaAcB AbBcA", "series": ["3 layers of α-In₂Se₃-type Ga₂Se₃: the stacking changes"], "method": "Plane-wave PAW DFT in VASP, with static nuclei and a dipole correction, for a free-standing stack. It's relaxed in r²SCAN+rVV10 at 480 eV and 12×12 k-points, and again in each of rev-vdW-DF2, optB86b-vdW and LDA, on that method's own lattice. The lattice is the lone layer's. HSE06-D3(BJ) gives single points on the r²SCAN+rVV10 structures, at 350 eV and 6×6 k-points. Levels are generalised Kohn–Sham ones, on the mesh and the lines of symmetry, or for HSE06 on its mesh and at the main method's edges and valleys. Spin–orbit coupling is left out unless it's named, and starts with spin were tried in r²SCAN+rVV10. Each layer's type of structure is assumed, and it may never have been made in that form. The stacking is chosen, and keeps its threefold symmetry. It needn't be the lowest. Where a gap is closed, or so small that the smearing lets charge cross it, those k-points are too few. So unless a doubt says otherwise, the levels there, and any step and moved electrons, are from single points with 30×30 k-points and a smearing of 0.01 eV. So is the binding energy, while the structures keep the usual settings. The FFT grids are set by hand, so that compared runs share them, and VASP warns wherever one is under its accurate size.", "definitions": "A stacking's letters are its planes' sites from the bottom, with capitals for the anions and a space between layers. Two layers are parallel if the sites run the same way from the first plane of each to its second. The binding energy is against the layers alone on the same lattice, per area of one interface, and a spacing is between the facing planes of atoms. The potential's step is the electrostatic potential in the vacuum above less that below, and so is positive where the dipole points up. An electron's vacuum level is that much higher below than above. The polarisation is the dipole per area, which is ε₀ times the step. The moved electrons are those that cross the middle of a gap as the layers are put together. A rise is null if it's under 60 mV and the bands touch or overlap.", "known_errors": ["Against measurements, r²SCAN+rVV10's mean absolute error, as a share of their mean, is 16% for the steps of BN's and four dichalcogenides' parallel stacks of 2 to 6 layers (chiefly Wang et al., arXiv:2108.07659, and Cao et al., arXiv:2407.20303; 14 values, mostly too low; 18% in changes between like cases, with 13 of 16 the right way; mark met); 0.3% for hexagonal layers' lattice constants, against their bulk crystals' (11 values, mostly too high; 2.2% in changes between like cases, with 53 of 53 the right way; mark met); 1.6% for the distances between layers' middles, against their bulk crystals' (13 values, mostly too high; 3.4% in changes between like cases, with 67 of 67 the right way; mark met). The marks are our own, and were set beforehand.", "r²SCAN+rVV10's steps are 10% off measured ones in bilayers and 20% in thicker stacks, for BN and dichalcogenides. It puts MoS₂'s above those of WS₂, MoSe₂ and WSe₂, where the one study of all four puts it lowest.", "The LDA has no long-range dispersion. Its binding energies in an early sample of bilayers differ from r²SCAN+rVV10's by 34% (144 cases, mostly below, and 50% at worst).", "Band edges and gaps weren't checked against measurements. These methods' gaps, HSE06's included, are usually under a free layer's quasiparticle gap."], "doubts": ["Some of these results are doubtful; see the notes after them."], "layers": [{"layer": "α-In₂Se₃-type Ga₂Se₃ (fourfold side up)", "structure": "of α-In₂Se₃'s type", "r²SCAN+rVV10": {"own_lattice_constant_A": 3.776, "strain_percent": 0.0, "size_of_its_own_step_V": 1.285}}, {"layer": "α-In₂Se₃-type Ga₂Se₃ (fourfold side down)", "structure": "of α-In₂Se₃'s type", "r²SCAN+rVV10": {"own_lattice_constant_A": 3.776, "strain_percent": 0.0, "size_of_its_own_step_V": 1.285}}], "each_layer_against_the_one_below": ["parallel", "antiparallel"], "lattice_constant_A": {"r²SCAN+rVV10": 3.776, "rev-vdW-DF2": 3.808, "optB86b-vdW": 3.8, "LDA": 3.736}, "binding_energy_meV_per_A2": {"r²SCAN+rVV10": 15.9, "LDA": 9.46}, "spacings_from_the_bottom_A": {"r²SCAN+rVV10": [3.315, 3.254], "rev-vdW-DF2": [3.253, 3.161], "optB86b-vdW": [3.247, 3.163], "LDA": [3.141, 3.049]}, "potential's_step_mV": {"r²SCAN+rVV10": -1183.4, "rev-vdW-DF2": -788.4, "optB86b-vdW": -835.4, "LDA": -894.0, "HSE06-D3(BJ)": -1263.9}, "methods_agree_on_its_sign": "yes", "polarisation_pC_per_m": {"r²SCAN+rVV10": -10.478, "rev-vdW-DF2": -6.981, "optB86b-vdW": -7.397, "LDA": -7.916, "HSE06-D3(BJ)": -11.191}, "rise_of_the_mean_potential_at_the_atoms_from_each_layer_to_the_next_mV": {"r²SCAN+rVV10": [9.1, -1193.3], "rev-vdW-DF2": [71.1, -862.8], "rev-vdW-DF2 with spin–orbit coupling": [68.2, -861.6], "optB86b-vdW": [61.3, -899.7], "LDA": [null, -958.0], "HSE06": [7.6, -1271.6]}, "electrons_moved_up_across_each_gap_1e12_per_cm2": {"r²SCAN+rVV10": [-0.06, -2.68]}, "note_on_the_edges": "In rev-vdW-DF2 with spin–orbit coupling the filled and empty bands cross or nearly touch, so there is little or no gap.", "gap_eV": {"r²SCAN+rVV10": 0.098, "rev-vdW-DF2": -0.103, "optB86b-vdW": -0.099, "LDA": -0.099, "HSE06": 0.418}, "valence_and_conduction_edges_against_the_vacuum_above_eV": {"r²SCAN+rVV10": [-6.372, -6.274], "rev-vdW-DF2": [-6.179, -6.283], "optB86b-vdW": [-6.141, -6.24], "LDA": [-6.172, -6.271], "HSE06": [-6.624, -6.206]}, "their_places": {"r²SCAN+rVV10": ["0.32 of the way from Γ to M, with 0%, 0% and 100% on the layers from the bottom", "Γ, with 50%, 47% and 3% on the layers from the bottom"], "HSE06": ["0.32 of the way from Γ to M, with 0%, 0% and 100% on the layers from the bottom", "Γ, with 50%, 48% and 2% on the layers from the bottom"]}, "r²SCAN+rVV10_structure": {"cell_A": [[3.2704, -1.8882, 0.0], [3.2704, 1.8882, 0.0], [0.0, 0.0, 40.0]], "fractional_positions": {"Se": "0.0000 0.0000 0.1818; 0.3333 0.3333 0.2527; 0.0000 0.0000 0.3390; 0.3333 0.3333 0.4219; 0.0000 0.0000 0.5083; 0.3333 0.3333 0.5791; 0.0000 0.0000 0.6605; 0.3333 0.3333 0.7468; 0.0000 0.0000 0.8177", "Ga": "0.6667 0.6667 0.2127; 0.3333 0.3333 0.3107; 0.0000 0.0000 0.4502; 0.6667 0.6667 0.5483; 0.3333 0.3333 0.6887; 0.6667 0.6667 0.7868"}}, "notes_on_the_results": {"doubts": ["In r²SCAN+rVV10, rev-vdW-DF2, rev-vdW-DF2 with spin–orbit coupling, optB86b-vdW and LDA the gap of the stack is under 0.15 eV, or closed (bands that overlap can show as a negative gap, or as a small positive one). So small a gap is rough, since the k-mesh and the smearing can move it by a few hundredths of an eV or more."]}, "run_times": ["r²SCAN+rVV10 relaxation in VASP, 2 runs (5 atoms): 292 to 775 s each on 8 vCPUs (AMD EPYC).", "r²SCAN+rVV10 relaxation in VASP, 2 runs (15 atoms): 508 to 2,179 s each on 32 vCPUs (AMD EPYC).", "r²SCAN+rVV10 relaxation in VASP (5 atoms): 367 s on 16 vCPUs (AMD EPYC).", "r²SCAN+rVV10 single point and bands in VASP, 2 runs (15 atoms): 727 to 825 s each on 32 vCPUs (AMD EPYC, Intel Xeon).", "r²SCAN+rVV10 single points in VASP (5 atoms): 190 s on 32 vCPUs (AMD EPYC).", "rev-vdW-DF2 relaxation in VASP, 2 runs (5 atoms): 165 to 254 s each on 8 vCPUs (AMD EPYC).", "rev-vdW-DF2 relaxation in VASP (15 atoms): 1,000 s on 16 vCPUs (AMD EPYC).", "rev-vdW-DF2 single point and bands in VASP, 2 runs (15 atoms): 245 to 628 s each on 32 vCPUs (AMD EPYC).", "rev-vdW-DF2 single point and bands with spin–orbit coupling in VASP, 2 runs (15 atoms): 2,291 to 2,421 s each on 32 vCPUs (AMD EPYC).", "rev-vdW-DF2 single points in VASP (5 atoms): 83 s on 16 vCPUs (AMD EPYC).", "optB86b-vdW relaxation in VASP, 2 runs (5 atoms): 199 to 291 s each on 8 vCPUs (AMD EPYC).", "optB86b-vdW relaxation in VASP (15 atoms): 961 s on 16 vCPUs (AMD EPYC).", "optB86b-vdW single point and bands in VASP, 2 runs (15 atoms): 309 to 325 s each on 32 vCPUs (AMD EPYC).", "optB86b-vdW single points in VASP (5 atoms): 109 s on 16 vCPUs (AMD EPYC).", "LDA relaxation in VASP, 2 runs (5 atoms): 109 to 122 s each on 8 vCPUs (AMD EPYC).", "LDA relaxation in VASP (15 atoms): 730 s on 16 vCPUs (AMD EPYC).", "LDA single point and bands in VASP, 2 runs (15 atoms): 216 to 279 s each on 32 vCPUs (AMD EPYC, Intel Xeon).", "LDA single points in VASP (5 atoms): 118 s on 16 vCPUs (AMD EPYC).", "r²SCAN+rVV10 single points with spin in VASP (15 atoms): 1,783 s on 32 vCPUs (AMD EPYC).", "r²SCAN+rVV10 single points of the layers, together and alone, in VASP (15 atoms): 3,416 s on 32 vCPUs (Intel Xeon).", "HSE06-D3(BJ) single point in VASP (15 atoms): 1,819 s on 32 vCPUs (AMD EPYC)."]}